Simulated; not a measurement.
{"material": "amorphous SiO₂/largely crystalline HfO₂ with an oxide layer of 75% Al and 25% La", "family": "dipole layers between amorphous silica and largely crystalline hafnia", "design": {"dopant": "Al", "codopant": "La", "share": 25}, "added_cations_1e14_per_cm2": {"Al": 5.44, "La": 1.81}, "method": "Learned potentials made this structure. NEP89 quenched the two films, and PET-MAD relaxed them, and then, with every mass set to 25 u, melted the middle of the stack at 5000 K, held it at 3200 K for 4.5 ps, cooled it to 1400 K in 9 ps and then to 100 K, and relaxed it. r²SCAN at 500 eV (PAW, Γ point, dipole correction) then relaxed it for up to 12 steps, towards 0.12 eV/Å. Atoms tagged 0 stayed where the potentials put them, and those tagged 2 moved as one body. The undoped stacks' and crystalline oxides' values were calculated beforehand in the DFT code, with the same PAW files. A threshold shift is the vacuum step of a blank, which is the same stack with a layer of HfO₂, less this stack's.", "check_against_measurements": "This method missed its check: for six elements, differences between mean shifts were 0.32 V off, where 0.25 was allowed and predicting no change gives 0.44. That supports a large change's direction, and not its size. The other quantities are unchecked. Measured with Al alone, in other stacks: +40 mV for each 10¹⁴/cm² (Suarez-Segovia et al., IEEE Electron Device Letters), and +0.12 V for 0.56 nm of its oxide (Zheng et al., IEEE Transactions on Electron Devices, 2022).", "limits": "There is no silicon channel, gate metal or fixed charge, and the layer was put at the interface by hand. The potentials have no explicit long-range electrostatics. PET-MAD's energies favour large dipoles more than r²SCAN's do, so it probably exaggerates differences between layers. The slab's free faces can set its gap. The melt's height is fixed by an assumed volume for each oxide, which the added thickness mostly repeats.", "note": "This is one small glass. Its step scatters from glass to glass by 0.6 to 1.2 V, depending on the layer, so only the mean of many is a prediction. A state's shares are as the DFT code divides it among the atoms, and another division would give other shares.", "zero_of_the_shifts": "The blank only adds HfO₂ to HfO₂, which should shift nothing, yet its vacuum step lies 0.26 ± 0.05 V from that of the stack with no layer, for an unknown cause. So the zero of these shifts is unsure by about that much, and those from the blank were mostly more negative than the measured ones. This layer's mean shift is negative from the blank and positive from the stack with no layer, so the calculation doesn't show which way it moves a threshold.", "threshold_shift_of_all_cells_V": {"mean": -0.22, "standard_error": 0.081, "cells": 126, "mean_from_the_stack_with_no_layer": 0.052}, "r2SCAN": {"vacuum_step_hafnia_less_silica_eV": -1.207, "slab_gap_eV": 4.24, "highest_filled_state_shares": {"Si": 0.0, "O": 0.95, "Hf": 0.04, "Al": 0.0, "La": 0.01}, "lowest_empty_state_shares": {"Si": 0.0, "O": 0.41, "Hf": 0.59, "Al": 0.01, "La": 0.0}, "threshold_shift_V": -0.041, "largest_force_left_eV_per_angstrom": 0.107, "dopants": {"Al": {"effective_coordination_number": 4.13, "oxygen_bond_angstrom": 1.79, "share_of_its_oxygens_on_Si": 0.45, "share_of_its_oxygens_on_Hf": 0.59}, "La": {"effective_coordination_number": 4.68, "oxygen_bond_angstrom": 2.422, "share_of_its_oxygens_on_Si": 0.67, "share_of_its_oxygens_on_Hf": 0.33}}, "Si_O_Si_bridges": 41, "oxygens_on_one_Si": 14, "O_O_bonds": 0}, "structure_from_the_learned_potentials": {"cell_angstrom": [10.5, 10.5, 29.0], "elements": "Si O O O O O O Si O Si O O Si O Si Si O O O O O O O Si O Si Si Si O Si O O Si O Si O O O Si Si O O O O O O Si Si O O O O O O Si Si O O O O O Si Si O O O O Si O Si O Si Hf O O Hf O O Hf Hf Hf O O Hf O O Hf O O O O O O Hf Hf O O Hf O O O O O O O O Hf O O Hf O O Hf Hf O O Hf O O O O O O Hf O Hf O O O Hf O O O Hf Hf Hf Hf O O O O O Hf Hf Al O O O O O O Al O Al O La O La Al Al O O Al O", "tags": "11101010101011101001100101010110001111101001011000011100110100110100000121111222111222112121221211121112111222122122121122212111121221212121222211111111111111111111", "positions_angstrom": [[9.724, 2.635, 13.426], [3.724, 2.538, 14.081], [2.458, 6.239, 11.944], [4.388, 4.452, 6.265], [2.248, 8.812, 13.057], [7.135, 4.186, 6.198], [6.991, 5.673, 12.766], [8.097, 5.47, 6.574], [6.84, 3.003, 12.268], [2.338, 1.19, 6.01], [6.466, 1.487, 9.98], [5.652, 2.505, 7.643], [5.578, 7.505, 9.838], [7.068, 6.828, 9.931], [0.925, 5.931, 12.398], [0.326, 8.301, 8.635], [6.951, 8.621, 13.673], [5.387, 7.601, 8.243], [7.51, 8.94, 7.176], [6.832, 0.36, 12.282], [4.634, 7.024, 13.119], [2.685, 3.723, 7.978], [7.8, 0.941, 7.767], [0.862, 3.141, 11.187], [9.202, 10.196, 5.621], [6.295, 1.685, 11.562], [0.176, 9.542, 5.952], [4.024, 5.999, 11.954], [9.549, 5.746, 5.873], [3.77, 2.981, 12.51], [0.035, 7.191, 11.884], [5.148, 8.707, 5.981], [6.307, 1.23, 8.414], [0.181, 9.492, 7.566], [1.05, 9.859, 13.48], [7.906, 4.484, 10.55], [9.62, 8.418, 9.753], [4.61, 6.364, 10.514], [7.343, 5.351, 9.3], [5.132, 10.328, 6.237], [0.808, 5.738, 13.965], [1.743, 5.409, 6.037], [5.978, 4.854, 8.479], [2.299, 2.892, 11.922], [0.517, 6.892, 7.844], [3.299, 1.554, 9.669], [7.703, 4.386, 12.164], [0.481, 6.482, 6.27], [0.49, 7.967, 5.485], [2.345, 2.781, 5.552], [3.814, 0.568, 5.692], [5.199, 8.902, 10.516], [1.455, 8.597, 9.878], [10.273, 2.213, 11.949], [2.765, 4.144, 6.407], [6.256, 7.944, 6.912], [0.505, 4.693, 11.411], [4.617, 9.813, 13.282], [8.501, 5.274, 8.149], [4.682, 1.793, 11.858], [6.557, 0.323, 5.575], [7.849, 10.387, 6.505], [6.216, 10.016, 13.518], [0.251, 9.825, 11.989], [1.267, 0.123, 5.38], [0.962, 2.721, 9.639], [5.297, 0.058, 7.863], [2.272, 2.344, 8.723], [1.971, 1.234, 7.593], [5.749, 4.013, 7.089], [7.004, 6.656, 6.294], [0.162, 8.529, 11.028], [9.942, 2.192, 23.185], [6.965, 5.726, 17.811], [7.139, 3.881, 20.034], [0.73, 5.653, 19.427], [9.988, 0.876, 19.367], [3.544, 3.94, 23.611], [2.101, 7.439, 22.09], [4.692, 5.688, 23.178], [3.115, 4.2, 17.721], [2.201, 3.521, 16.075], [1.965, 0.24, 19.89], [9.94, 5.691, 23.193], [5.942, 5.69, 21.593], [5.984, 0.438, 23.559], [0.834, 2.364, 19.444], [4.332, 6.375, 18.784], [8.792, 7.442, 23.62], [2.412, 2.18, 18.228], [8.795, 0.448, 23.619], [10.402, 3.827, 18.581], [8.793, 3.939, 23.615], [4.69, 9.186, 23.183], [0.513, 9.312, 19.493], [0.691, 9.184, 21.608], [5.852, 2.744, 15.91], [7.786, 1.746, 15.861], [8.952, 0.187, 16.722], [0.735, 3.942, 23.558], [2.051, 4.069, 19.996], [6.841, 7.436, 19.943], [3.785, 8.122, 15.579], [3.219, 9.188, 21.796], [6.429, 8.531, 17.66], [1.096, 9.698, 17.537], [4.8, 7.311, 16.999], [8.471, 2.192, 21.796], [0.735, 0.441, 23.558], [7.357, 7.441, 22.086], [7.452, 1.775, 17.955], [3.543, 7.439, 23.61], [9.942, 9.19, 23.195], [5.904, 5.497, 19.543], [8.47, 9.193, 21.809], [3.216, 5.689, 21.794], [6.457, 4.703, 16.17], [0.698, 2.19, 21.602], [4.758, 0.678, 19.017], [6.196, 0.524, 14.859], [0.69, 5.694, 21.606], [3.222, 2.188, 21.801], [5.984, 3.946, 23.558], [6.122, 2.197, 19.412], [3.544, 0.437, 23.614], [5.674, 9.269, 19.403], [6.344, 6.518, 15.367], [0.434, 2.916, 14.473], [7.155, 0.261, 19.892], [7.358, 0.442, 22.091], [1.488, 7.554, 19.901], [8.469, 5.692, 21.805], [5.983, 7.436, 23.554], [8.26, 7.447, 18.096], [7.355, 3.942, 22.086], [2.986, 0.209, 17.954], [4.69, 2.189, 23.19], [9.495, 7.726, 16.597], [5.944, 2.196, 21.608], [9.056, 9.138, 18.9], [0.734, 7.441, 23.568], [5.945, 9.185, 21.601], [2.106, 3.939, 22.085], [2.107, 0.438, 22.087], [8.527, 0.38, 18.542], [3.992, 8.918, 18.279], [1.74, 0.776, 13.776], [8.731, 1.587, 14.119], [1.724, 5.647, 17.668], [4.485, 5.187, 16.528], [3.355, 0.949, 16.061], [6.397, 6.988, 13.692], [4.376, 4.459, 12.344], [10.167, 9.355, 16.341], [0.163, 9.403, 14.704], [0.16, 4.878, 15.919], [4.896, 3.692, 18.81], [3.412, 10.187, 10.922], [4.756, 1.574, 15.213], [3.704, 8.418, 13.9], [9.447, 6.374, 19.176], [8.263, 3.734, 15.944], [2.058, 2.146, 14.9], [8.971, 4.076, 13.13]]}, "structure_after_r2SCAN": {"cell_angstrom": [10.5, 10.5, 29.0], "elements": "Si O O O O O O Si O Si O O Si O Si Si O O O O O O O Si O Si Si Si O Si O O Si O Si O O O Si Si O O O O O O Si Si O O O O O O Si Si O O O O O Si Si O O O O Si O Si O Si Hf O O Hf O O Hf Hf Hf O O Hf O O Hf O O O O O O Hf Hf O O Hf O O O O O O O O Hf O O Hf O O Hf Hf O O Hf O O O O O O Hf O Hf O O O Hf O O O Hf Hf Hf Hf O O O O O Hf Hf Al O O O O O O Al O Al O La O La Al Al O O Al O", "tags": "11101010101011101001100101010110001111101001011000011100110100110100000121111222111222112121221211121112111222122122121122212111121221212121222211111111111111111111", "positions_angstrom": [[9.613, 2.45, 13.365], [3.612, 2.37, 14.047], [2.375, 6.104, 11.835], [4.388, 4.452, 6.265], [2.127, 8.661, 12.958], [7.135, 4.186, 6.198], [6.924, 5.532, 12.785], [8.097, 5.47, 6.574], [6.774, 2.896, 12.258], [2.338, 1.19, 6.01], [6.445, 1.443, 9.982], [5.652, 2.505, 7.643], [5.529, 7.428, 9.838], [7.034, 6.784, 9.961], [0.851, 5.81, 12.33], [0.326, 8.301, 8.635], [6.844, 8.464, 13.621], [5.387, 7.601, 8.243], [7.51, 8.94, 7.176], [6.71, 0.225, 12.246], [4.532, 6.89, 13.053], [2.685, 3.723, 7.978], [7.8, 0.941, 7.767], [0.769, 3.032, 11.152], [9.202, 10.196, 5.621], [6.222, 1.582, 11.557], [0.176, 9.542, 5.952], [3.94, 5.87, 11.882], [9.549, 5.746, 5.873], [3.67, 2.861, 12.492], [-0.045, 7.068, 11.821], [5.148, 8.707, 5.981], [6.307, 1.23, 8.414], [0.181, 9.492, 7.566], [0.936, 9.7, 13.426], [7.864, 4.413, 10.542], [9.58, 8.369, 9.704], [4.569, 6.246, 10.461], [7.342, 5.324, 9.306], [5.132, 10.328, 6.237], [0.761, 5.598, 13.894], [1.743, 5.409, 6.037], [5.978, 4.854, 8.479], [2.193, 2.777, 11.915], [0.517, 6.892, 7.844], [3.294, 1.556, 9.67], [7.648, 4.269, 12.15], [0.481, 6.482, 6.27], [0.49, 7.967, 5.485], [2.345, 2.781, 5.552], [3.814, 0.568, 5.692], [5.102, 8.798, 10.54], [1.415, 8.554, 9.899], [10.175, 2.077, 11.875], [2.765, 4.144, 6.407], [6.256, 7.944, 6.912], [0.393, 4.576, 11.365], [4.494, 9.669, 13.254], [8.501, 5.274, 8.149], [4.612, 1.693, 11.846], [6.557, 0.323, 5.575], [7.849, 10.387, 6.505], [6.101, 9.854, 13.466], [0.097, 9.714, 11.974], [1.267, 0.123, 5.38], [0.924, 2.661, 9.598], [5.297, 0.058, 7.863], [2.272, 2.344, 8.723], [1.971, 1.234, 7.593], [5.749, 4.013, 7.089], [7.004, 6.656, 6.294], [0.076, 8.429, 11.009], [9.671, 1.894, 23.09], [6.74, 5.468, 17.715], [6.902, 3.592, 19.944], [0.487, 5.363, 19.333], [9.776, 0.574, 19.297], [3.273, 3.642, 23.516], [1.831, 7.141, 21.995], [4.422, 5.391, 23.082], [2.936, 3.969, 17.657], [2.058, 3.305, 16.012], [1.746, -0.05, 19.797], [9.67, 5.393, 23.098], [5.671, 5.392, 21.498], [5.713, 0.14, 23.464], [0.622, 2.073, 19.336], [4.089, 6.018, 18.678], [8.522, 7.144, 23.525], [2.206, 1.898, 18.135], [8.525, 0.15, 23.524], [10.21, 3.519, 18.445], [8.523, 3.642, 23.52], [4.42, 8.888, 23.088], [0.29, 9.029, 19.397], [0.421, 8.886, 21.513], [5.712, 2.527, 15.84], [7.653, 1.55, 15.796], [8.797, -0.043, 16.64], [0.464, 3.644, 23.463], [1.808, 3.781, 19.907], [6.61, 7.144, 19.844], [3.586, 7.916, 15.49], [2.949, 8.89, 21.701], [6.198, 8.256, 17.571], [0.9, 9.414, 17.452], [4.561, 7.048, 16.907], [8.2, 1.894, 21.701], [0.465, 0.143, 23.463], [7.086, 7.143, 21.991], [7.259, 1.497, 17.873], [3.273, 7.141, 23.515], [9.672, 8.892, 23.1], [5.694, 5.213, 19.442], [8.2, 8.895, 21.714], [2.945, 5.391, 21.699], [6.275, 4.493, 16.052], [0.428, 1.892, 21.507], [4.546, 0.39, 18.917], [6.085, 0.329, 14.82], [0.419, 5.396, 21.511], [2.952, 1.89, 21.706], [5.714, 3.648, 23.463], [5.907, 1.912, 19.311], [3.274, 0.139, 23.519], [5.451, 8.982, 19.319], [6.145, 6.363, 15.333], [0.317, 2.705, 14.42], [6.935, -0.031, 19.796], [7.088, 0.144, 21.996], [1.238, 7.256, 19.818], [8.198, 5.394, 21.71], [5.713, 7.138, 23.459], [8.04, 7.188, 17.944], [7.084, 3.644, 21.991], [2.791, -0.057, 17.87], [4.42, 1.891, 23.095], [9.278, 7.497, 16.456], [5.674, 1.898, 21.512], [8.83, 8.85, 18.796], [0.464, 7.143, 23.473], [5.674, 8.887, 21.506], [1.835, 3.641, 21.99], [1.837, 0.14, 21.992], [8.319, 0.103, 18.455], [3.769, 8.614, 18.227], [1.648, 0.604, 13.703], [8.603, 1.408, 14.04], [1.513, 5.402, 17.596], [4.293, 4.941, 16.405], [3.219, 0.716, 15.992], [6.273, 6.843, 13.668], [4.285, 4.335, 12.312], [9.992, 9.12, 16.253], [0.06, 9.213, 14.643], [0.015, 4.692, 15.815], [4.7, 3.39, 18.683], [3.337, 10.121, 10.886], [4.618, 1.349, 15.161], [3.568, 8.261, 13.822], [9.216, 6.055, 18.973], [8.097, 3.545, 15.876], [1.94, 1.951, 14.84], [8.909, 3.924, 13.111]]}, "run_times": ["melt and quench of 2 cells with the learned potential PET-MAD, 64 runs (164 atoms): 3,128 to 5,920 s each on 4 vCPUs (AMD EPYC).", "r²SCAN relaxation, 128 runs (164 atoms): 128 to 1,549 s each on 16 vCPUs (AMD EPYC, Intel Xeon).", "HSE06 single point, 4 runs (164 atoms): 584 to 747 s each on 16 vCPUs (Intel Xeon)."]}